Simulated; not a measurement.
{"formula": "SrTiGe3", "space_group": "P6_3/mmc", "property": "magnetic ground state among collinear orders", "method": {"name": "r²SCAN", "program": "dft", "known_error": "On metals with no moment on V to Ni or in an f shell in our tests, it told rightly whether a magnet has a net moment or is an antiferromagnet in 4 of 7, gave moments to 7 of 18 that have no magnetic order, and made weak magnets' moments several times too large. Its competing phases and elements may have used any of our builds. Put on one zero, their energies agreed within 0.13 meV per atom in nine of ten, but about one magnetic run in fifty ended in another state."}, "notes": ["The moments are spins alone, and a site's is that within a sphere whose radius is about 0.4 of its atom's shortest bond."], "caution": "Some of these results are doubtful; see the notes after them.", "values": {"magnetic_order": "ferromagnetic", "kind_of_order_is_decided_in_this_method": false, "net_moment_μB_per_formula_unit": 0.08, "magnetisation_T": 0.009, "site_moments_μB": {"Ti": 0.07}, "spin_polarisation_at_fermi_level_percent": -15, "list_of_orders": [{"order": "spins opposed in 2/3 of the Ti–Ti pairs at 6.32 Å (0.2 μB on Ti)", "energy_meV_per_magnetic_atom": -1.1}, {"order": "parallel spins", "energy_meV_per_magnetic_atom": 0}, {"order": "no moments", "energy_meV_per_magnetic_atom": 2.0}]}, "structure": {"cell": {"a": 6.323, "c": 6.07}, "sites": [["Sr", "2c", "1/3", "2/3", 0.25], ["Ti", "2a", 0, 0, 0], ["Ge", "6h", 0.8019, 0.6038, 0.25]], "relaxed_in": "r²SCAN", "starting_structure": "a calculated one from the Alexandria database"}, "ground_state": {"method": "r²SCAN", "program": "dft", "energy_above_hull_meV_per_atom": 76}, "notes_on_the_results": {"notes": ["By their coarse meshes of k-points, the list's energies can be several meV off.", "The polarisation is averaged over about 0.1 eV, and is negative since it favours the minority spin.", "The magnetic order is undecided, since the lowest states are too close to rank with confidence. The values are for one of them. DFT often gives a metal weak moments that the real one lacks, so this one's may not be real.", "This is the lowest state found from seven collinear starts. The list's distances and energies, per Ti, are from rougher runs with fewer k-points, on the structure relaxed from parallel spins. With the two compared states relaxed and with the full k-points, none of them lies lower."]}}